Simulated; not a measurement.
{"step": "Zn(acac)* → Zn* + acac*", "abbreviations": {"acac": "acetylacetonate, C5H7O2"}, "face": "Pt(111)", "about": "Part of a network of reactions for the thermal atomic layer deposition of Pt on itself. The slab was cut from the crystal at rev-vdW-DF2's lattice (a = 3.954 Å), and is 6.8 Å thick, with its lowest 50% of atoms held. In rev-vdW-DF2's tests of this slab with Cl, CO and an adatom, a finer k-mesh than the energies' moved an energy of adsorption by up to 0.02 eV (1.5%), a wider cell (where the site was the same) by 0.03 eV (1.7%), and more held layers by 0.04 eV (2.7%), where the percentages are of those energies' mean size.", "method": "Plane-wave PAW DFT in our DFT code. rev-vdW-DF2 made the structures and vibrations, from starts that learned potentials proposed, and r²SCAN+rVV10, optB88-vdW and RPBE are single points on those structures. optB88-vdW is close kin to rev-vdW-DF2, so their agreement shows little, and RPBE has no dispersion, so it binds large fragments too weakly. A star marks what is adsorbed. Each fragment is alone in its cell on a clean face, where a film that grows is crowded and rough. Energies are electronic, with no zero-point energy unless they say so. The slab is Pt76, with its lowest 38 atoms held, in a cell of 1.29 nm² by 25 Å, with a dipole correction. Its k-mesh is 2×2 shifted for structures and 3×3 shifted for energies, which are extrapolated from a Gaussian smearing of 0.2 eV. Each energy had a search for lower electronic states. rev-vdW-DF2's also tested for a magnet, and the other methods have spin only where it found one. Wavenumbers are with the slab held still, so by the reduced mass the stretch of a bond to one of its atoms is too low, by up to about half where that atom is much the lighter. Reactants and products are each at their lowest found, and apart, from runs that aren't among those timed here. Atoms count as bonded within 1.22 times the sum of their covalent radii plus 0.1 Å, and hollows of different stacking aren't told apart.", "search": "The learned potential PET-MAD began 32 scans, and refined the lowest, which it also tried at 24 other places. Another learned potential climbed from 32 copies of the lowest tops. DFT tried 4 of the lowest paths, and a lower one may exist. Moves between sites and conformers are taken to be faster than the step. One calculator jumped between all these structures, which is the likely cause of any warning on its trajectory's energy.", "known_errors": ["Against 15 barriers of small molecules on Ru, Rh, Ir and NiAl, derived from measurements (three are those of functionals that match molecular beams, one of them RPBE), the mean absolute error was 0.41 eV (46% of the mean size) in rev-vdW-DF2, 0.50 (55%) in r²SCAN+rVV10, 0.35 (39%) in optB88-vdW and 0.16 (18%) in RPBE. On average rev-vdW-DF2 put the 7 from the gas 0.56 eV (77%) too low, the 5 splittings on the surface 0.29 eV (31%) too low and the 3 recombinations 0.28 eV (22%) too high. In rev-vdW-DF2, 29 differences between them of over 0.2 eV (0.87 on average) were 58% off, and 86% had the right sign. So rev-vdW-DF2 missed our pass mark (0.2 eV and 25%, with differences under 50% off and 85% right in sign). RPBE met it. Trends between faces are barely tested. No measured case had a halogen, a precursor or a large ligand, or was on Mo or a silicide.", "In all 26 whole reactions that were checked against tabulated enthalpies (of metal halides, carbonyls and RuO₄), all four methods put the way from the gaseous precursor to the film too far uphill, by a mean 1.6 to 1.9 eV a molecule (47% to 57% of the mean size). Their spread doesn't show this error, and how it's shared among the steps is unknown.", "A random 162 steps were searched again on PET-MAD alone, about three times as hard and from another seed. In rev-vdW-DF2 its top was over 0.1 eV lower (about 14% of a typical barrier) in 24, and that much higher in 11. Only 10 of the lower ones were converged saddles that lead to the products, and those were at most 0.5 eV lower.", "As a test of the program alone, VASP made r²SCAN+rVV10 single points on the same structures for 1099 steps of smaller fragments without spin. Its barriers differed from our DFT code's by a mean 0.004 eV (0.6% of their mean size), and by at most 0.03."], "outcome": "The top is a saddle that was converged on DFT's forces, with a negative curvature along its mode. DFT relaxations from its two sides gave the structures before and after it. Those could stop at 0.05 eV/Å, so either may be a shelf and no true minimum.", "top_above_the_reactants_eV": {"rev-vdW-DF2": 1.03, "r²SCAN+rVV10": 1.18, "optB88-vdW": 1.06, "RPBE": 1.15, "range": "0.15 eV, 14% of their mean size (0.15 eV without RPBE)"}, "reaction_energy_eV": {"rev-vdW-DF2": 0.77, "r²SCAN+rVV10": 0.86, "optB88-vdW": 0.89, "RPBE": 1.06, "range": "0.29 eV, 32% of their mean size (0.12 eV without RPBE)", "signs": "agree"}, "rates": {"about": "By transition-state theory, at kT/h over the highest in free energy of the top and the two sides, with no tunnelling, diffusion or count of equivalent paths. Where two fragments meet, a constant is per site, and is to be multiplied by both coverages. The adsorbate's atoms vibrate harmonically on a rigid slab, with imaginary modes and those under 50 cm⁻¹ raised to that, which understates the entropy of what is loosely bound.", "°C": [200, 300, 400], "forward": {"rev-vdW-DF2_zero_point_change_to_the_top_eV": -0.03, "rev-vdW-DF2_prefactor_over_the_top_at_300_°C_per_s": "9.0e+12", "log10_rate_constant_per_s": {"rev-vdW-DF2": [2.3, 4.2, 5.5], "r²SCAN+rVV10": [0.6, 2.8, 4.4], "optB88-vdW": [2.0, 4.0, 5.3], "RPBE": [1.1, 3.1, 4.5], "range": [1.7, 1.4, 1.1], "range_without_RPBE": [1.7, 1.4, 1.1]}}, "backward": {"rev-vdW-DF2_zero_point_change_to_the_top_eV": -0.01, "rev-vdW-DF2_prefactor_over_the_top_at_300_°C_per_s": "5.4e+13", "log10_rate_constant_per_s": {"rev-vdW-DF2": [11.0, 11.6, 11.9], "r²SCAN+rVV10": [10.4, 11.0, 11.5], "optB88-vdW": [12.1, 12.4, 12.7], "RPBE": [12.9, 13.1, 13.1], "range": [2.5, 2.1, 1.6], "range_without_RPBE": [1.7, 1.4, 1.2]}}}, "in_rev-vdW-DF2": {"apart": {"Zn(acac)*": "Zn to 3 Pt; C to 1 Pt", "Zn*": "Zn to 3 Pt", "acac*": "O to 1 Pt (×2); C to 1 Pt (×2)"}, "along_the_path": {"before": {"eV_against_the_top_on_the_structures_mesh": -0.43, "parting_Zn1–O15_Å": 2.01, "bonded": "Zn to 3 Pt; O to 1 Pt; C to 1 Pt"}, "top": {"eV_against_the_top_on_the_structures_mesh": 0.0, "parting_Zn1–O15_Å": 2.71, "bonded": "Zn to 3 Pt; O to 1 Pt; C to 1 Pt"}, "after": {"eV_against_the_top_on_the_structures_mesh": -0.07, "parting_Zn1–O15_Å": 3.31, "bonded": "Zn to 3 Pt; O to 1 Pt (×2); C to 1 Pt"}}, "at_the_top": {"bonds_to_the_slab_Å": {"Zn1–Pt(s)": [2.46, 2.47, 2.92], "O7–Pt(s)": [2.19], "C8–Pt(s)": [2.13]}, "own_bonds_Å": {"C2–C6": 1.5, "C6–O7": 1.25, "C6–C8": 1.49, "C8–C10": 1.5, "C10–C11": 1.51, "C10–O15": 1.25}, "bader_charge_e": 0.32, "bader_charges_e": {"Zn1": 0.55, "C2": 0.0, "C6": 0.87, "O7": -1.05, "C8": -0.09, "C10": 0.89, "C11": -0.0, "O15": -1.12}, "work_function_eV": {"clean": 5.95, "with_it": 4.55}, "d_band_centre_of_the_bonded_atoms_when_clean_eV": -2.18, "largest_move_of_a_slab_atom_Å": 0.13, "wavenumbers_cm-1": "62i 37 53 76 96 101 116 125 128 165 183 198 209 259 362 454 478 542 598 651 812 868 945 959 978 999 1032 1132 1170 1295 1328 1331 1395 1400 1412 1418 1510 1545 2919 2936 2989 2992 2996 3041 3059", "structure_Å": "Zn1 0.00 0.00 1.95; C2 -6.50 -0.78 3.76; H3 -6.76 -1.82 4.02; H4 -7.40 -0.25 3.42; H5 -6.13 -0.24 4.65; C6 -5.48 -0.75 2.66; O7 -5.07 -1.83 2.21; C8 -4.98 0.59 2.24; H9 -5.61 1.38 2.67; C10 -3.55 0.84 2.63; C11 -3.25 2.15 3.30; H12 -3.45 2.03 4.38; H13 -3.89 2.96 2.92; H14 -2.19 2.41 3.18; O15 -2.66 -0.03 2.49; Pt(s) 0.02 -1.54 0.01; Pt(s) -0.33 1.45 -0.01; Pt(s) 2.23 0.24 0.08; Pt(s) -4.79 -2.02 0.04; Pt(s) -5.13 0.80 0.13"}}, "run_times": ["a search for a fragment's poses with the learned potential PET-MAD (91 atoms): 1,029 s on 16 vCPUs (Intel Xeon).", "a search for a step's saddles with the learned potential PET-MAD (91 atoms): 2,348 s on 16 vCPUs (Intel Xeon).", "rev-vdW-DF2 search for a saddle and its ends in our DFT code, with the learned potential PET-MAD choosing the steps, 2 runs (91 atoms): 727 to 2,478 s each on 16 vCPUs (AMD EPYC, Intel Xeon).", "rev-vdW-DF2 relaxation of a slab in our DFT code (76 atoms): 85 s on 16 vCPUs (Intel Xeon).", "rev-vdW-DF2 single point on a slab in our DFT code, with a search for lower electronic states, 3 runs (76 to 91 atoms): 26 to 1,366 s each on 16 vCPUs (AMD EPYC, Intel Xeon).", "r²SCAN+rVV10 single point on a slab in our DFT code, with a search for lower electronic states, 2 runs (76 to 91 atoms): 201 to 567 s each on 16 vCPUs (AMD EPYC, Intel Xeon).", "optB88-vdW single point on a slab in our DFT code, with a search for lower electronic states, 2 runs (76 to 91 atoms): 106 to 269 s each on 16 vCPUs (AMD EPYC, Intel Xeon).", "RPBE single point on a slab in our DFT code, with a search for lower electronic states, 2 runs (76 to 91 atoms): 88 to 175 s each on 16 vCPUs (Intel Xeon).", "searches for saddles and their ends with a learned potential, and not DFT (91 atoms): 24 s on one shared H100.", "rev-vdW-DF2 force constants of an adsorbate by finite differences in our DFT code, 3 runs (91 atoms): 1,066 to 1,710 s each on 16 vCPUs (AMD EPYC, Intel Xeon)."]}